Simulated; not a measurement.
{"subject": "a clean grain boundary", "material": "Rh (fcc)", "boundary": "Σ5 (430)/(100)[001] asymmetric tilt boundary", "method": "Plane-wave PAW DFT in our DFT code, at 0 K, without vibrations or spin–orbit coupling. The cell is a periodic bicrystal of 72 atoms, with two equivalent boundaries about 14 Å apart. r²SCAN relaxed its atoms (to 0.01 eV/Å, from a shaken start in place of the program's test for saddles) and its third vector, with the other two held at r²SCAN's bulk lattice. The boundary's energy is the bicrystal's excess over the perfect crystal, on the same k-points in the plane. The work of separation is the energy to part one boundary into two faces in the same repeat, so it has no plastic work and no larger reconstruction. The faces are as the cut leaves them, and may keep part of the boundary. r²SCAN relaxed the faces on a coarser mesh, and their energy is on the bicrystal's. The values in PBEsol and RPBE are single points on r²SCAN's structures, scaled evenly to each method's own bulk volume. The bicrystal's mesh has 96 k-points, a Gaussian smearing of 0.15 eV is extrapolated to none, and the smooth cutoff's middle is 450 eV in r²SCAN, 450 eV in PBEsol and 450 eV in RPBE. The search for lower electronic states was on for these energies.", "search": "Potentials only proposed the structures. 1,974 trials, many with annealing, varied the grains' slide and the boundary's number of atoms, in repeats of up to 2 coincidence cells. Most ran on the learned potential NEP89, and the learned potential PET-MAD ranked the best. The first two searches, which were independent, ended on the same energy. r²SCAN relaxed 3 candidates, and this is the lowest that ended soundly, or the simplest within 0.003 J/m² plus 0.7% of it. The cut is the weakest that the potential found among 50 flat and wavy ones.", "lab_check": "This sort missed its lab check, of clean boundaries in metals. The median of three of our higher-energy boundaries stood for a polycrystal. The energies were measured hot, and ours are at 0 K. Works of separation are unchecked.", "our_tests": "These are of samples from all our crystals. Of 62 boundaries searched again, about three times as long and from other seeds, 4 fell by 3 to 5% in energy and no other by over 1%. In 30, grains 1.7 times as thick changed the energy by 1.3% on average (at most 6.5%), and the excess volume by 0.03 Å (10% of its mean). Relaxing 13 again, with no symmetry and the program's own tolerances and test for saddles, left 12 within 0.5%, while one grain of the other transformed. On six, VASP's r²SCAN was within 3% of our DFT code's in the work of separation, and in the energy within 4%, or 0.003 J/m² for a twin of 0.02.", "geometry": {"disorientation_deg": 36.9, "lower_grain's_directions": {"x": "[001]", "y": "[3-40]"}, "r²SCAN_lattice_constants_A": [3.801, 3.801, 3.801], "in_series": ["the misorientation of the (310) twin, on other planes through [001], at 18.4° (the plane's inclination to (310))"]}, "boundary_energy_J_m2": {"r²SCAN": 1.601, "PBEsol": 1.778, "RPBE": 1.441}, "work_of_separation_J_m2": {"r²SCAN": 3.78, "PBEsol": 4.06, "RPBE": 2.95}, "agreement": "The methods agree on the sign of the boundary's energy, and span 21% of r²SCAN's value. The methods agree on the sign of the work of separation, and span 29% of r²SCAN's value.", "r²SCAN_form": {"about": "A bond joins atoms within 3.24 Å. An atom is disturbed if its nearest shells, of twelve or more atoms, lie, as a root mean square, over a tenth of the shortest bond from their places in either grain. A hole's radius is the distance from its middle to the nearest nucleus. Counts are for one boundary.", "excess_volume_A3_per_A2": 0.37, "repeat_in_coincidence_cells": 1, "repeat's_area_A2": 36.1, "the_boundary's_plane_is": "no mirror or glide plane", "disturbed_atoms_per_nm2": 36.0, "net_bonds_missing_per_nm2": 27.7, "bonds_cut_in_separation_per_nm2": 41.5, "shortest_distances_A": {"bicrystal": {"Rh–Rh": 2.42}, "bulk": {"Rh–Rh": 2.69}}, "roomiest_hole's_radius_A": {"bicrystal": 2.15, "bulk": 1.9}}, "r²SCAN_sites": {"about": "The 12 most disturbed of the boundary's unlike sites, and then the bulk's.", "columns": ["element", "height_over_the_boundary_A", "in_each_repeat", "bonds", "shortest_bond_A", "mean_bond_A", "voronoi_volume_A3", "bader_charge_e"], "rows": [["Rh", -1.07, 1, 11, 2.51, 2.72, 14.7, -0.05], ["Rh", 0.96, 1, 10, 2.44, 2.69, 14.6, -0.05], ["Rh", -0.85, 1, 10, 2.42, 2.61, 13.5, -0.02], ["Rh", 0.83, 1, 11, 2.59, 2.74, 15.4, -0.02], ["Rh", -0.08, 1, 10, 2.65, 2.79, 16.9, 0.03], ["Rh", 1.05, 1, 10, 2.42, 2.63, 14.1, 0.0], ["Rh", 0.81, 1, 10, 2.67, 2.72, 16.0, 0.02], ["Rh", -1.47, 1, 10, 2.44, 2.65, 14.6, 0.0], ["Rh", -2.18, 1, 11, 2.66, 2.69, 14.9, 0.01], ["Rh", 2.75, 1, 10, 2.58, 2.66, 14.6, 0.01], ["Rh", -2.53, 1, 11, 2.62, 2.68, 14.3, 0.01], ["Rh", 2.73, 1, 11, 2.6, 2.68, 14.4, -0.01], ["Rh", "bulk", null, 12, 2.69, 2.69, 13.7, 0.0]]}, "r²SCAN_other_forms": [{"repeat_in_coincidence_cells": 2, "boundary_energy_J_m2": 1.621, "excess_volume_A3_per_A2": 0.32}, {"repeat_in_coincidence_cells": 1, "boundary_energy_J_m2": 1.621, "excess_volume_A3_per_A2": 0.34}], "r²SCAN_structure": {"about": "The relaxed bicrystal, in Cartesian Å. One boundary lies at z = 14.05, and the other at about 1.", "cell": [[3.801, 0.0, 0.0], [1.9, 9.502, 0.0], [-1.9, -0.048, 28.097]], "atoms": ["Rh 2.85 0.82 0.12", "Rh 2.85 4.76 0.14", "Rh 2.85 8.35 1.02", "Rh 0.95 1.39 1.80", "Rh 0.95 4.26 2.02", "Rh 4.75 6.87 2.42", "Rh 4.75 9.48 2.72", "Rh 2.85 2.70 3.13", "Rh 2.85 5.33 3.48", "Rh 2.85 7.97 3.87", "Rh 0.95 1.14 4.32", "Rh 0.95 3.81 4.64", "Rh 0.95 6.45 5.05", "Rh 4.75 9.10 5.39", "Rh 2.85 2.27 5.80", "Rh 2.85 4.94 6.18", "Rh 2.85 7.60 6.54", "Rh 0.95 0.76 6.95", "Rh 0.95 3.42 7.29", "Rh 0.95 6.08 7.70", "Rh 4.75 8.74 8.05", "Rh 2.85 1.90 8.45", "Rh 2.85 4.56 8.82", "Rh 2.85 7.23 9.20", "Rh 0.95 0.40 9.60", "Rh 0.95 3.06 9.95", "Rh 0.95 5.70 10.36", "Rh 4.75 8.36 10.67", "Rh 2.85 1.53 11.13", "Rh 2.85 4.17 11.52", "Rh 2.85 6.81 11.87", "Rh 0.95 0.03 12.27", "Rh 0.95 2.64 12.57", "Rh 0.95 5.24 12.98", "Rh 0.95 8.11 13.20", "Rh 2.85 1.15 13.97", "Rh 2.85 4.74 14.85", "Rh 2.85 8.68 14.88", "Rh 0.95 2.79 15.00", "Rh 0.95 6.60 15.09", "Rh 0.95 8.59 16.77", "Rh 2.85 2.82 16.77", "Rh 0.95 0.93 16.80", "Rh 0.95 4.68 16.82", "Rh 2.85 6.63 16.84", "Rh -0.95 0.94 18.68", "Rh 0.95 6.64 18.69", "Rh 2.85 8.52 18.69", "Rh 2.85 4.71 18.71", "Rh 0.95 2.81 18.71", "Rh 0.95 0.92 20.59", "Rh 0.95 4.74 20.59", "Rh 0.95 8.53 20.59", "Rh 2.85 2.83 20.60", "Rh 2.85 6.62 20.61", "Rh 0.95 2.84 22.49", "Rh 0.95 6.63 22.49", "Rh -0.95 0.93 22.50", "Rh 2.85 4.71 22.50", "Rh 2.85 8.54 22.51", "Rh 2.85 6.64 24.38", "Rh 0.95 4.74 24.38", "Rh 0.95 0.93 24.40", "Rh -0.95 2.82 24.40", "Rh 0.95 8.52 24.41", "Rh 0.95 2.83 26.26", "Rh 2.85 4.77 26.27", "Rh 2.85 8.52 26.30", "Rh -0.95 0.86 26.32", "Rh 0.95 6.64 26.32", "Rh -0.95 2.85 28.00", "Rh 2.85 6.66 28.09"]}, "notes_on_the_results": {"doubts": ["In r²SCAN the cleaved cell is spin-polarised."]}, "run_times": ["search for the boundary's low forms, on the learned potential NEP89 (in LAMMPS) and the learned potential PET-MAD, 2 runs: 482 to 820 s each on 16 vCPUs (AMD EPYC).", "r²SCAN relaxation of the bulk, in our DFT code (1 atoms): 15 s on 16 vCPUs (AMD EPYC).", "r²SCAN relaxation of one form of the boundary, with single points of it and of the perfect crystal, in our DFT code (132 atoms): 330 s on 32 vCPUs (AMD EPYC).", "r²SCAN relaxation of one form of the boundary, with single points of it and of the perfect crystal, in our DFT code, 2 runs (68 to 72 atoms): 320 to 391 s each on 16 vCPUs (AMD EPYC).", "r²SCAN single points of the bicrystal and the perfect crystal, in our DFT code, 2 runs (68 to 72 atoms): 2,928 to 3,364 s each on 16 vCPUs (AMD EPYC).", "search for the weakest cut, on the learned potential PET-MAD (72 atoms): 92 s on 16 vCPUs (AMD EPYC).", "r²SCAN relaxation and single point of the cleaved cell, in our DFT code (72 atoms): 7,359 s on 16 vCPUs (AMD EPYC).", "PBEsol relaxation of the bulk, in our DFT code (1 atoms): 12 s on 16 vCPUs (AMD EPYC).", "PBEsol single points of the bicrystal and the perfect crystal, in our DFT code (72 atoms): 1,313 s on 16 vCPUs (AMD EPYC).", "PBEsol single point of the cleaved cell, in our DFT code (72 atoms): 678 s on 16 vCPUs (AMD EPYC).", "RPBE relaxation of the bulk, in our DFT code (1 atoms): 13 s on 16 vCPUs (AMD EPYC).", "RPBE single points of the bicrystal and the perfect crystal, in our DFT code (72 atoms): 1,666 s on 16 vCPUs (AMD EPYC).", "RPBE single point of the cleaved cell, in our DFT code (72 atoms): 688 s on 16 vCPUs (AMD EPYC).", "r²SCAN single points of the bicrystal and the perfect crystal, in our DFT code (132 atoms): 2,164 s on 32 vCPUs (AMD EPYC)."]}